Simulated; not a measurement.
{"property": "capture of carriers at a defect's level", "host": "α-quartz SiO₂", "formula": "SiO2", "space_group": "P3_221", "defect": "C on a site of O next to Zr on a site of Si", "symbol": "C_O–Zr_Si", "level": "(+3/+2)", "method": "Every value is calculated by DFT, and not measured, in our plane-wave PAW DFT code. Each is under its method's name: the screened hybrid HSE06; DD-r²SCAN, which is r²SCAN with a share of 1/ε∞ = 0.417 of unscreened exact exchange; the middle-range hybrid HISS; or plain r²SCAN, whose gap is too narrow. The cell has 144 sites, on r²SCAN's lattice, with one mean-value k-point and smooth cutoffs centred on 510 eV (HSE06 and HISS) and 540 eV (DD-r²SCAN and r²SCAN). Each charge's start came from a search of many sites, shapes and spins in r²SCAN and HSE06, on an earlier build. HSE06 relaxed those starts. To find two states that a downhill path joins, one charge's structure is then given the other charge and relaxed. Each method relaxed both states at those spins, and followed each along the line through the minima, with closed shells kept unpolarised. Lower electronic states were searched for at both minima's structures, and not at the other points. The points take a looser SCF tolerance than the default, which moved a test's energy by under 0.2 meV. Where the carrier leaves its orbital on the defect, the difference of the two curves is extended as a straight line. Levels have Kumagai and Oba's correction (Phys. Rev. B 89, 195205), and count from that method's own band edges. The ions beyond the cell are added, as a second vibration that a point charge displaces, to the relaxation energies, Huang–Rhys factors, light, barriers and cross-sections. Cross-sections follow Alkauskas, Yan and Van de Walle (Phys. Rev. B 90, 075202), on each method's anharmonic curves. All take HSE06's electron–phonon coupling with the bands within 26 meV of the edge, uncorrected for the cell's charge, and a point charge's Sommerfeld factor at HSE06's harmonic mean mass. That analysis is by our own code. There is no spin–orbit coupling, dispersion term, vibrational entropy or narrowing of the gap by vibrations.", "lab_check": {"result": "This kind missed most of the marks that were set before it was compared with measurements. Only its levels passed. The figures are HSE06's, mostly for Si, Ge and GaN, and no gate oxide or silicon nitride was checked.", "levels": "Passed in HSE06 and DD-r²SCAN, and missed in the other two. 55 of 57 were found, and missed by 0.13 eV on average (10% of the gap), and by up to 0.67. DD-r²SCAN's missed by 0.13, HISS's by 0.18 and r²SCAN's by 0.28. Differences within a host missed by 0.14 eV, which is 90% of their mean size, though those over 0.2 eV had the right sign in 93% of pairs. The only three in oxides (Ga₂O₃ and ZnO) were all about 0.4 eV too shallow (34 to 71% of their depth). HSE06's gaps of GaN and AlN are 8% too narrow, and the other hybrids' 5 to 16% too wide. Oxides' gaps may be further off.", "relaxation_energies": "Missed. 20 were too large by 0.17 eV on average (53% of the measured mean), as an offset and not a factor, and the other hybrids' were larger still. In GaN about 0.07 eV of that comes from how the measured ones are defined. Changes within a host were good to 28%, and those over 0.1 eV had the right sign in 96% of pairs. Ten phonon energies were 37% too low, largely as they leave out the ions beyond the cell.", "light": "Missed. All 16 energies were too low, by 0.45 eV on average (17%; DD-r²SCAN's missed by 12% and HISS's by 11%) and by up to 1.3 in ZnO, though changes over 0.2 eV within a host all had the right sign. Ten widths in GaN were within 11% on average, but their order was unreliable.", "cross_sections": "Missed badly. 30 of 44 got a value. The 16 that release under three times their relaxation energy were off by a median factor of 10, and by up to 10⁵. The other 14 were off by a median factor of about 6,000, and by up to 10¹⁰ or more, nearly all too low, as were all 7 at attractive centres.", "barriers": "Missed. The cross-sections' own had a value for only 11, which missed by 0.02 eV on average, or as much as their size. Of the 16 classical barriers on the curves, 8 were under 0.1 eV, and the rest were 0.12 to 2.3 eV. So a high barrier or a small cross-section here doesn't show that the real capture is slow."}, "known_error": "A random sample, of 69 levels of 25 defects, was repeated in HSE06 in a cell about twice as large, at one k-point. In gaps over 2 eV the levels moved by 0.3% of the gap on average, the relaxation energies by 1.5% of their mean and the barriers by 5% of theirs. In narrower gaps those were 1.3%, 7% and 27%, the last mostly in a few cases. Cross-sections typically moved under twofold, but at worst by over 10⁵ (in Ge). By the later, fuller set of those repeats, about one in nine distances between the minima, and one in seven Huang–Rhys factors, moved by 10% or more. Searching 26 crossings in all coordinates changed their barriers by about 20% of their mean, and lowered 5 by over 0.1 eV. In a small cell, VASP's HSE06 repeated 172 sums of the two relaxation energies to 0.3% of their mean in the wider gaps, and to 0.5% in the narrower. In one more it ended in another electronic state, and was 55% higher. A barrier that rests on an extended curve is rough. Searching 61 defects again, with three times the random moves, found a lower state at 7 of their 183 stable charges (4%).", "definitions": "Q is the mass-weighted distance along the straight line from the higher charge's minimum (x = 0) to the lower's (x = 1). A charge's relaxation energy is its energy at the other's structure above its own minimum. Its phonon energy is from the cell's curvature along Q about that minimum, and its Huang–Rhys factor counts the phonons in its relaxation. A barrier on the curves is the least classical energy at which the two states meet, with the carrier at its band's edge. Tunnelling or a crossing off the line can make a real activation energy far lower, and a repulsive centre's field adds to it. Marcus's is (released − λ)²/4λ, for the mean relaxation energy λ, where the two are within twofold. A capture is inverted if it releases more than the final charge's relaxation energy. Light's energies are vertical ones, between the level and that band's edge. They're given where they lie in the gap and both charges keep the carrier on the defect, and don't show that it glows. A width is at half height, for a Gaussian. It takes one vibration along the line for all those in the cell, and so is narrower than they would give wherever soft and stiff ones both take part. A cross-section is for direct capture by many phonons alone, into one final structure, and is the coefficient over √(3kT/m), with the density-of-states mass. It leaves out capture through excited or hydrogen-like states, other vibrations, Auger capture and light, so a real one can be far larger. The carrier is taken to be in its band, though many oxides trap holes by themselves. A host's atom between the sites, with an empty site beside it, has sometimes just swung aside by about 1 Å, with its bonds whole. A small v is a vacancy.", "notes_with_values_in_HSE06_unless_they_name_another_method": ["Some of these results are doubtful; see the notes after them."], "band_gap_eV": {"HSE06": 7.82, "DD-r²SCAN": 10.58, "HISS": 8.97, "r²SCAN": 6.61}, "level_above_valence_band_eV": {"HSE06": 1.38, "DD-r²SCAN": 3.04, "HISS": 2.01, "r²SCAN": 0.6}, "distance_between_the_minima_u½Å": {"HSE06": 2.49, "DD-r²SCAN": 2.51, "HISS": 2.48, "r²SCAN": 2.46}, "longest_move_of_an_atom_Å": {"HSE06": 0.18, "DD-r²SCAN": 0.19, "HISS": 0.18, "r²SCAN": 0.2}, "part_of_each_relaxation_energy_from_ions_beyond_the_cell_eV": 0.33, "states": [{"charge": 3, "net_spin_μB": 1, "structure_in_HSE06": "One C lies 0.97 Å from a 4-fold site of Si, with 2 O at 1.30 to 1.39 Å, 1 Si at 1.99 Å and 1 Zr at 2.41 Å. One Zr lies between the sites, with 6 O at 1.85 to 2.44 Å and 1 C at 2.41 Å. A 2-fold site of O is empty, 1.23 Å from the C and 1.79 Å from the Zr. Those two atoms are 2.41 Å apart.", "relaxation_energy_eV": {"HSE06": 1.36, "DD-r²SCAN": 1.47, "HISS": 1.44, "r²SCAN": 1.3}, "phonon_energy_meV": {"HSE06": 36, "DD-r²SCAN": 38, "HISS": 38, "r²SCAN": 36}, "Huang_Rhys_factor": {"HSE06": 31.0, "DD-r²SCAN": 33.0, "HISS": 32.0, "r²SCAN": 30.0}}, {"charge": 2, "net_spin_μB": 0, "structure_in_HSE06": "One C lies 0.96 Å from a 4-fold site of Si, with 2 O at 1.37 to 1.49 Å, 1 Si at 1.89 Å and 1 Zr at 2.20 Å. One Zr lies between the sites, with 6 O at 1.86 to 2.62 Å and 1 C at 2.20 Å. A 2-fold site of O is empty, 1.06 Å from the C and 1.78 Å from the Zr. Those two atoms are 2.20 Å apart.", "relaxation_energy_eV": {"HSE06": 1.32, "DD-r²SCAN": 1.4, "HISS": 1.39, "r²SCAN": 1.28}, "phonon_energy_meV": {"HSE06": 38, "DD-r²SCAN": 39, "HISS": 39, "r²SCAN": 37}, "Huang_Rhys_factor": {"HSE06": 29.0, "DD-r²SCAN": 30.0, "HISS": 29.0, "r²SCAN": 28.0}}], "electron_capture": {"reaction": "C_O–Zr_Si(+3) + e⁻ → C_O–Zr_Si(+2)", "centre": "attractive", "energy_released_eV": {"HSE06": 6.44, "DD-r²SCAN": 7.54, "HISS": 6.96, "r²SCAN": 6.01}, "barrier_on_the_curves_eV": {"HSE06": "over 2.5", "DD-r²SCAN": "over 2.5", "HISS": "over 2.5", "r²SCAN": "over 2.5"}, "Marcus's_barrier_eV": {"HSE06": "over 2.5", "DD-r²SCAN": "over 2.5", "HISS": "over 2.5", "r²SCAN": "over 2.5"}, "emitted_light_eV": {"HSE06": 5.12, "DD-r²SCAN": 6.14, "HISS": 5.58, "r²SCAN": 4.73}, "its_width_at_0_K_eV": {"HSE06": 0.64, "DD-r²SCAN": 0.66, "HISS": 0.65, "r²SCAN": 0.63}, "absorbed_light_that_frees_the_carrier_eV": {"HSE06": 7.79, "DD-r²SCAN": 9.01, "HISS": 8.4}, "doubts_on_the_cross_section": "In HSE06 the capture releases over three times its relaxation energy, where one vibration gives far too little, and other routes usually take over. An attractive centre often captures much faster through its hydrogen-like states.", "direct_multiphonon_cross_section_at_300_K_cm²": {"HSE06": "under 1e-24", "DD-r²SCAN": "under 1e-24", "HISS": "under 1e-24", "r²SCAN": "under 1e-24"}, "in_HSE06": {"coupling_eV_per_u½Å": 0.0099, "coupling_taken_at": "C_O–Zr_Si(+2)", "Sommerfeld_factor_at_300_K": 76.0}}, "hole_capture": {"reaction": "C_O–Zr_Si(+2) + h⁺ → C_O–Zr_Si(+3)", "centre": "repulsive", "energy_released_eV": {"HSE06": 1.38, "DD-r²SCAN": 3.04, "HISS": 2.01, "r²SCAN": 0.6}, "barrier_on_the_curves_eV": {"HSE06": 0.0, "HISS": 0.06}, "Marcus's_barrier_eV": {"HSE06": 0.0, "DD-r²SCAN": 0.45, "HISS": 0.06, "r²SCAN": 0.09}, "emitted_light_eV": {"DD-r²SCAN": 1.57, "HISS": 0.57}, "its_width_at_0_K_eV": {"DD-r²SCAN": 0.69}, "absorbed_light_that_frees_the_carrier_eV": {"HSE06": 2.7, "DD-r²SCAN": 4.44, "HISS": 3.4, "r²SCAN": 1.88}, "no_cross_section": "No usable electron–phonon coupling was obtained."}, "agreement_between_methods": {"the_level_lies": {"in the gap's lower half": "HSE06, DD-r²SCAN, HISS and r²SCAN"}, "the_lower_barrier_on_the_curves_is": {"the hole's": "HSE06, DD-r²SCAN, HISS and r²SCAN"}, "the_electron's_capture_is": {"inverted": "HSE06, DD-r²SCAN, HISS and r²SCAN"}, "the_hole's_capture_is": {"inverted": "HSE06, DD-r²SCAN and HISS", "not inverted": "r²SCAN"}, "range_of_λ_among_the_hybrids_as_percent_of_its_mean": 7}, "atoms_in_HSE06": {"orbital_that_takes_the_carrier": "By Löwdin's projections at x = 0.5 and one k-point, which can make like atoms differ, it has 36% on C1 (mostly p), 28% on Zr1 (mostly d) and 17% on O1 (mostly p), and 0% on the half of the atoms that is furthest from the defect.", "bonds_and_near_distances_that_change_most_Å_from_+3_to_+2": ["C1–Zr1 2.413 → 2.202", "O6–Zr1 2.438 → 2.616", "O2–Zr1 2.284 → 2.174", "O5–Zr1 2.213 → 2.310", "O4–Zr1 2.362 → 2.458", "O2–C1 1.395 → 1.489"], "columns": "atom | place at x = 0, in Å from the defect's middle | move to x = 1, in Å | moments at x = 0 and 1, in μB | Bader charges likewise", "nearest_atoms": ["C1 | 1.10 -0.26 0.09 | -0.18 -0.03 0.03 | 0.34 0.00 | 0.56 0.04", "Zr1 | -1.02 0.89 -0.08 | 0.13 0.06 0.02 | 0.25 0.00 | 2.58 2.48", "O1 | 1.72 -0.28 1.23 | -0.12 -0.02 0.07 | 0.17 0.00 | -1.35 -1.40", "O2 | 1.19 0.93 -0.64 | -0.01 0.01 -0.05 | 0.07 0.00 | -1.36 -1.35", "Si1 | 0.22 -1.66 -1.01 | 0.04 0.00 0.00 | 0.06 0.00 | 3.24 3.23", "O3 | -0.42 1.89 1.35 | 0.06 0.07 0.06 | 0.00 0.00 | -1.37 -1.41", "O4 | -1.12 -0.85 -1.67 | 0.01 -0.02 -0.02 | 0.00 0.00 | -1.65 -1.65", "O5 | -3.14 1.39 -0.49 | 0.01 -0.04 0.00 | 0.01 0.00 | -1.62 -1.65", "O6 | -2.74 -0.15 1.31 | -0.04 0.01 0.09 | 0.00 0.00 | -1.64 -1.66"]}, "curves_in_HSE06": {"columns": "x | Q in u½Å | the cell's energy in eV above its own minimum, of C_O–Zr_Si(+3) | of C_O–Zr_Si(+2). Brackets mark a point that the curve leaves out, as one charge's electrons are changing their state there or before it, and a dash one that wasn't obtained.", "points": ["-1.73 | -4.33 | 2.608 | 6.217", "-1.26 | -3.13 | 1.391 | 4.408", "-0.80 | -2.00 | 0.587 | 2.949", "-0.38 | -0.94 | 0.133 | 1.796", "0.00 | 0.00 | 0.000 | 0.986", "0.25 | 0.62 | 0.062 | 0.567", "0.50 | 1.25 | 0.250 | 0.257", "0.75 | 1.87 | 0.570 | 0.065", "1.00 | 2.49 | 1.023 | 0.000", "1.37 | 3.41 | 1.925 | 0.147", "1.74 | 4.33 | 3.101 | 0.606", "2.12 | 5.28 | (4.215) | 1.402", "2.52 | 6.27 | – | 2.596"]}, "host_crystal": {"primitive_cell_Å": ["4.9192 0.0000 0.0000", "-2.4596 4.2602 0.0000", "0.0000 0.0000 5.4160"], "supercell_matrix": [[-2, 1, 0], [-2, -3, 0], [2, 1, 2]], "nearest_image_Å": 13, "means_over_directions_in_r²SCAN": {"optical_permittivity": 2.4, "static_permittivity": 4.5, "mean_longitudinal_optical_phonon_meV": 124}, "masses_of_one_band_and_valley_in_HSE06": {"electron": {"density_of_states": 0.49, "harmonic_mean": 0.49}, "hole": {"density_of_states": 4.2, "harmonic_mean": 3.0}}}, "notes_on_the_results": {"notes_with_values_in_HSE06_unless_they_name_another_method": ["In C_O–Zr_Si(+3), Zr has left its site.", "This C_O–Zr_Si(+2) lies 0.25 eV above the lowest that was found at that charge, and so is metastable. The level between the two charges' lowest states is at 1.13 eV from the valence band's edge.", "In C_O–Zr_Si(+2), Zr has left its site.", "In HSE06, DD-r²SCAN, HISS and r²SCAN the charge correction of C_O–Zr_Si(+3) is large or fits poorly, so the level is less sure.", "A level that involves a strongly relaxed state can depend on the cell. "]}, "run_times": ["HSE06 relaxation and search for lower electronic states in our DFT code, 4 runs (144 atoms): 19 to 22 s each on one H100.", "HSE06 in our DFT code: both charges' relaxations, the points of both curves, and the searches for lower electronic states (144 atoms): 162 s on one H100.", "HSE06 relaxation of the perfect supercell, and band edges in the primitive cell, in our DFT code (144 atoms): 15 s on one H200.", "HSE06 electron–phonon couplings with the band edges in our DFT code (144 atoms): 121 s on one H100.", "DD-r²SCAN in our DFT code: both charges' relaxations, the points of both curves, and the searches for lower electronic states (144 atoms): 259 s on one H100.", "DD-r²SCAN relaxation of the perfect supercell, and band edges in the primitive cell, in our DFT code (144 atoms): 14 s on one H200.", "HISS in our DFT code: both charges' relaxations, the points of both curves, and the searches for lower electronic states (144 atoms): 204 s on one H100.", "HISS relaxation of the perfect supercell, and band edges in the primitive cell, in our DFT code (144 atoms): 24 s on one H200.", "r²SCAN in our DFT code: both charges' relaxations, the points of both curves, and the searches for lower electronic states (144 atoms): 558 s on 32 vCPUs (AMD EPYC 9755).", "r²SCAN relaxation of the perfect supercell, and band edges in the primitive cell, in our DFT code (144 atoms): 10 s on 32 vCPUs (AMD EPYC)."]}